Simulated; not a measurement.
{"formula": "C15H13Cl4N3Zn", "space_group": "Imm2", "property": "refractive index and optical absorption", "method": {"name": "r²SCAN+rVV10 by independent particles, moved to HSE06's gap, without excitons, local fields, phonons or spin–orbit coupling", "program": "dft", "known_error": "In our tests on three crystals of molecules or rare-gas atoms the refractive index was 6 to 9% too high, partly because their relaxed cells are denser than the measured ones."}, "notes": ["Local fields, which are strong in a molecule or a molecular ion, would lower the index most along its bonds, and can halve the birefringence.", "The onsets rest on HSE06's gap, which is too narrow in such crystals, and leave out excitons, which lower a real edge and so take back much of that error, or reverse it. In our two tests, that gap lay 0.3 and 0.4 eV above the measured edge of absorption.", "Coordinates of k are in the reciprocal axes of the conventional cell.", "The remaining notes are on the crystal's structure and ground state.", "In a crystal of molecules, the gap in r²SCAN+rVV10 was typically 35 to 45% narrower than by G₀W₀ in our tests."], "values": {"refractive_index_at_long_wavelengths": 1.8, "electronic_permittivity": 3.22, "refractive_index_at_589_nm": 1.86, "refractive_index_at_589_nm_by_polarisation": {"along a": 1.57, "along b": 2.02, "along c": 1.95}, "birefringence_at_long_wavelengths": 0.385, "birefringence_at_589_nm": 0.457, "abbe_number": 16, "onset_of_direct_absorption_at_1_per_μm_eV": 3.68, "onset_above_band_gap_eV": 0.38, "onset_of_direct_absorption_at_10_per_μm_eV": 4.02, "direct_absorption_at_589_nm_per_μm": 0, "efficiency_of_an_ideal_solar_cell_0.5_μm_thick_by_direct_absorption_percent": 0.8}, "structure": {"cell": {"a": 6.847, "b": 13.557, "c": 9.363}, "sites": [["N", "2a", 0, 0, 0], ["N", "4d", 0, 0.1577, 0.1603], ["H", "2a", 0, 0, 0.5889], ["H", "4d", 0, 0.0859, 0.1948], ["H", "4d", 0, 0.1584, 0.7226], ["H", "4d", 0, 0.2053, 0.3688], ["H", "4d", 0, 0.2872, 0.8573], ["H", "4d", 0, 0.3833, 0.2962], ["H", "4d", 0, 0.4214, 0.0314], ["Zn", "2b", 0, 0.5, 0.7017], ["C", "2a", 0, 0, 0.7047], ["C", "4d", 0, 0.0849, 0.9283], ["C", "4d", 0, 0.0886, 0.7793], ["C", "4d", 0, 0.1738, 0.0185], ["C", "4d", 0, 0.2289, 0.2585], ["C", "4d", 0, 0.2704, 0.9706], ["C", "4d", 0, 0.3262, 0.2156], ["C", "4d", 0, 0.3464, 0.07], ["Cl", "4c", 0.2388, 0, 0.3514], ["Cl", "4d", 0, 0.356, 0.5801]], "relaxed_in": "r²SCAN+rVV10", "starting_structure": "a measured one from the Crystallography Open Database"}, "ground_state": {"method": "r²SCAN+rVV10", "program": "dft", "energy_above_hull_meV_per_atom": 201, "magnetic_order": "none"}, "notes_on_the_results": {"notes": ["Every transition is moved up by 0.91 eV, which makes the least direct gap 3.30 eV, as in HSE06. That is also its band gap.", "The transition across r²SCAN+rVV10's least direct gap, at the zone-boundary point k = (0, 1, 0), is forbidden or nearly so: its Kane energy 2|p|²/m is under 0.01 eV. The first transition at that point whose mean Kane energy is 1 eV or more lies 0.99 eV higher.", "Direct absorption that is under 1 per μm, but can still matter in a thick piece, begins at the least direct gap of 3.30 eV.", "Some polarisation reaches 1 per μm at 3.66 eV, and at 4.06 eV all of them do, a spread of 0.40 eV. By axis, it is first reached at 4.06 eV along a, 3.66 eV along b and 3.84 eV along c.", "Up to 10 eV, the mean ε₂, smoothed by 0.1 eV, has peaks of 4.3 at 4.4 eV, 2.4 at 5.3 eV, 2.4 at 6.1 eV and 2.5 at 7.2 eV."]}, "run_times": {"this_property": ["HSE06 single point (36 atoms, 32 k-points): 31 s on 16 vCPUs (AMD EPYC).", "r²SCAN+rVV10 single point with independent-particle optics (36 atoms, 45 k-points, 162 bands, k·p interpolation between the k-points): 52 s on 16 vCPUs (Intel Xeon).", "r²SCAN+rVV10 single point with independent-particle optics (36 atoms, 45 k-points, 1 k-point for the optics, 49 empty bands): 14 s on 16 vCPUs (AMD EPYC).", "Together these used 26 vCPU-minutes."]}}